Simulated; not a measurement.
{"formula": "Zn5Te4S", "space_group": "Imm2", "property": "Raman spectrum", "method": {"name": "harmonic modes at Γ, from force constants by displacements in r²SCAN+rVV10, and Born charges and Raman tensors by perturbation theory in r²SCAN, with Placzek's formula for a powder's areas at 532 nm and 300 K, off resonance", "program": "The DFT code, with our own scripts for the modes, their symmetries and their areas", "known_error": "In our tests on 40 insulators, half of 110 measured Raman lines were met within 1.4%, and nine in ten within 7%; the line of largest area was the one that is measured strongest in 8 of 10 crystals (whose spectra we took from memory), and no efficiency was set against a measured one."}, "notes": ["Strongest means of largest area. Widths aren't calculated, and a narrow line may stand taller.", "Only a few kinds of bond are examined in naming a mode's motion, so it may also stretch others.", "The values leave out spin–orbit coupling.", "The remaining notes are on the crystal's structure and ground state.", "The gap in r²SCAN+rVV10 is typically 20 to 30% too narrow, by our tests.", "With spin–orbit coupling a gap in r²SCAN+rVV10 is usually too narrow, so it needn't be nearer the real one than the gap without."], "caution": "Some of these results are doubtful; see the notes after them.", "values": {"lines_allowed_by_symmetry": 27, "strongest_line_cm-1": 197, "strongest_line_percent_of_area": 33, "strongest_line_efficiency_1e-9_per_cm_per_sr": 310, "total_efficiency_1e-9_per_cm_per_sr": 940, "lines": [{"frequency_cm-1": 44, "symmetry": "A2", "area_percent_of_strongest": null, "kinetic_energy_and_motion": "Te 63%, Zn 37%"}, {"frequency_cm-1": 48, "symmetry": "B1", "area_percent_of_strongest": null, "kinetic_energy_and_motion": "Te 54%, Zn 43%"}, {"frequency_cm-1": 55, "symmetry": "A2", "area_percent_of_strongest": 4, "kinetic_energy_and_motion": "Te 56%, Zn 44%"}, {"frequency_cm-1": 65, "symmetry": "B2", "area_percent_of_strongest": 5, "kinetic_energy_and_motion": "Te 53%, Zn 47%"}, {"frequency_cm-1": 68, "symmetry": "A1", "area_percent_of_strongest": 10, "kinetic_energy_and_motion": "Zn 49%, Te 47%"}, {"frequency_cm-1": 68, "symmetry": "B1", "area_percent_of_strongest": "<1", "kinetic_energy_and_motion": "Zn 78%"}, {"frequency_cm-1": 76, "symmetry": "A1", "area_percent_of_strongest": 20, "kinetic_energy_and_motion": "Zn 53%, Te 46%"}, {"frequency_cm-1": 84, "symmetry": "B2", "area_percent_of_strongest": 12, "kinetic_energy_and_motion": "Zn 50%, Te 48%"}, {"frequency_cm-1": 106, "symmetry": "A1", "area_percent_of_strongest": 56, "kinetic_energy_and_motion": "Te 66%, Zn 32%"}, {"frequency_cm-1": 118, "symmetry": "B2", "area_percent_of_strongest": "<1", "kinetic_energy_and_motion": "Zn 54%, Te 37%"}, {"frequency_cm-1": 147, "symmetry": "B2", "area_percent_of_strongest": 8, "kinetic_energy_and_motion": "Te 82%"}, {"frequency_cm-1": 162, "symmetry": "A1", "area_percent_of_strongest": 5, "kinetic_energy_and_motion": "Te 61%, Zn 33%"}, {"frequency_cm-1": 169, "symmetry": "B2", "area_percent_of_strongest": "<1", "kinetic_energy_and_motion": "Zn 91%"}, {"frequency_cm-1": 175, "symmetry": "B2", "area_percent_of_strongest": 4, "kinetic_energy_and_motion": "Zn 58%, Te 42%"}, {"frequency_cm-1": 176, "symmetry": "A1", "area_percent_of_strongest": 31, "kinetic_energy_and_motion": "Zn 93%"}, {"frequency_cm-1": 180, "symmetry": "A1", "area_percent_of_strongest": 6, "kinetic_energy_and_motion": "Zn 62%, Te 38%"}, {"frequency_cm-1": 181, "symmetry": "A2", "area_percent_of_strongest": 4, "kinetic_energy_and_motion": "Zn 61%, Te 39%"}, {"frequency_cm-1": 182, "symmetry": "B1", "area_percent_of_strongest": 2, "kinetic_energy_and_motion": "Zn 60%, Te 40%"}, {"frequency_cm-1": 183, "symmetry": "B2", "area_percent_of_strongest": 1, "kinetic_energy_and_motion": "Zn 58%, Te 42%"}, {"frequency_cm-1": 187, "symmetry": "B1", "area_percent_of_strongest": 1, "kinetic_energy_and_motion": "Zn 65%, Te 35%"}, {"frequency_cm-1": 187, "symmetry": "A2", "area_percent_of_strongest": "<1", "kinetic_energy_and_motion": "Zn 59%, Te 41%"}, {"frequency_cm-1": 195, "symmetry": "A1", "area_percent_of_strongest": 8, "kinetic_energy_and_motion": "Zn 55%, Te 45%"}, {"frequency_cm-1": 197, "symmetry": "B2", "area_percent_of_strongest": 2, "kinetic_energy_and_motion": "Zn 71%, Te 28%"}, {"frequency_cm-1": 197, "symmetry": "A1", "area_percent_of_strongest": 100, "kinetic_energy_and_motion": "Zn 68%, Te 32%"}, {"frequency_cm-1": 230, "symmetry": "B1", "area_percent_of_strongest": 8, "kinetic_energy_and_motion": "S 83%, Zn 17%; stretches Zn–S"}, {"frequency_cm-1": 279, "symmetry": "A1", "area_percent_of_strongest": 10, "kinetic_energy_and_motion": "S 83%, Zn 16%; stretches Zn–S"}, {"frequency_cm-1": 301, "symmetry": "B2", "area_percent_of_strongest": 7, "kinetic_energy_and_motion": "S 80%, Zn 19%; stretches Zn–S"}], "optical_modes_by_where_symmetry_allows_them": {"Raman": "4A2", "Raman and infrared": "9A1 + 5B1 + 9B2"}, "mean_electronic_permittivity": 7.48}, "structure": {"cell": {"a": 4.204, "b": 21.059, "c": 5.909}, "sites": [["Zn", "2a", 0, 0, 0], ["Zn", "4d", 0, 0.2007, 0.0522], ["Zn", "4d", 0, 0.4113, 0.0535], ["Te", "4d", 0, 0.0953, 0.2894], ["Te", "4d", 0, 0.3048, 0.2916], ["S", "2b", 0, 0.5, 0.2928]], "relaxed_in": "r²SCAN+rVV10", "starting_structure": "a calculated one, made by putting other elements into a structure from the Materials Project or the Crystallography Open Database and relaxing it with the learned potential PET-OMat"}, "ground_state": {"method": "r²SCAN+rVV10", "program": "dft", "energy_above_hull_meV_per_atom": 30, "magnetic_order": "none"}, "notes_on_the_results": {"notes": ["Its lines under 50 cm⁻¹ aren't counted among the strongest, in the shares or in the efficiencies. They lie close to the laser's own line, and their areas go nearly as the inverse square of an unsure frequency. As calculated, and in percent of the strongest line above 50 cm⁻¹, those areas are 3 at 44 and under 1 at 48 cm⁻¹.", "In the vibration at 197 cm⁻¹, with the largest move of an atom taken as 0.1 Å, the first-order changes of length include +0.06 Å for Zn–S (2.34 to 2.43 Å long) and −0.10 to +0.12 Å for Zn–Te (2.61 to 2.65 Å long, and changing most at 2.63).", "For the three strongest lines above 50 cm⁻¹, the sites with at least 15% of the kinetic energy are: Te1 (32%), Zn1 (24%), Zn2 (22%) and Zn3 (22%) in the A1 line at 197 cm⁻¹; Te1 (38%), Te2 (28%) and Zn3 (24%) in the A1 line at 106 cm⁻¹; Zn3 (49%), Zn2 (26%) and Zn1 (18%) in the A1 line at 176 cm⁻¹. An element's sites are numbered in the structure's order.", "With a least direct gap of only 1.49 eV in r²SCAN+rVV10, the Raman strengths are rough, and in our test a gap of 1.2 eV gave ZnO the wrong strongest line. They grow fast as a gap narrows, so any error in the gap shows in them, and a laser of 2.33 eV that is near the real gap, or above it, gives other strengths, by resonance.", "Polar modes are given at their transverse frequencies, with only the Raman area that is scattered within about 15 cm⁻¹ of those. Their longitudinal and oblique waves scatter at other frequencies, up to 313 cm⁻¹, and are left out of the lines, the total and the shares.", "A separate calculation of its harmonic spectrum, by frozen waves, found no imaginary mode at its own wavevectors."]}, "run_times": {"this_property": ["r²SCAN+rVV10 finite-difference Γ-point phonons with their ground state (10 atoms, 96 k-points): 2.0 min on 16 vCPUs (AMD EPYC).", "r²SCAN DFPT permittivity and Born charges with their ground state (10 atoms, 96 k-points, 432-point k-mesh for the density and further k-points of its own for the field's response): 1.8 min on 16 vCPUs (AMD EPYC).", "r²SCAN DFPT Raman tensors and χ⁽²⁾ with their ground state (10 atoms, 48 k-points, 1,500-point k-mesh for the density and further k-points of its own for the field's response): 8.3 min on 16 vCPUs (AMD EPYC).", "Together these used 3.2 vCPU-hours."]}}